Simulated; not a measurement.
{"formula": "Mg3Pd2Sn3", "space_group": "Cmcm", "property": "electric field gradients and quadrupole couplings", "method": {"name": "r²SCAN", "program": "our DFT code", "known_error": "In our tests on 74 crystals, 83 quadrupole couplings of various elements lay typically 10% from the measured ones, and within 25% four times in five, though small ones can be far off."}, "notes": ["The gradients are for atoms at rest. Vzz is the tensor's principal value of largest size. A coupling is the size of eQVzz/h, for the isotope's tabulated quadrupole moment Q (Stone, IAEA, INDC(NDS)-0833, 2021). A site's number counts its element's sites in the structure's order.", "Spin–orbit coupling is left out, which can move the gradients at and beside Sn. In our tests it moved some heavy elements' by next to nothing, and Bi's in Bi₂Se₃ by over half.", "The gradient at Pd is what is left of large parts that cancel. In our repeats of gradients over 0.3 × 10²¹ V/m² that passed our other checks, our DFT code's and VASP's sizes differed by over a quarter at 3 of 36 sites of Pd and 12 of 55 of Pt.", "The remaining notes are on the crystal's structure and ground state.", "r²SCAN puts grey tin, the reference for Sn, about 0.1 eV per atom too far below white tin, the metal (against the real difference in Mehl et al., arXiv:2010.07168). So a metal's formation energy can be about 0.1 eV too high for each Sn atom, as our fit to measured intermetallics also finds, with a wide scatter. That changes its energy above the hull only where elemental Sn is a competing phase."], "caution": "Some of these results are doubtful; see the notes after them.", "values": {"sites": {"Mg1": {"Vzz_1e21_V_per_m2": 0.78, "asymmetry": 0.6, "Vzz_axis": "along c", "isotope": "25Mg", "quadrupole_coupling_size_MHz": 3.75, "highest_NQR_line_MHz": 1.06}, "Mg2": {"Vzz_1e21_V_per_m2": 1.42, "asymmetry": 0.82, "Vzz_axis": "at 78° to its shortest bond (to Pd)", "isotope": "25Mg", "quadrupole_coupling_size_MHz": 6.85, "highest_NQR_line_MHz": 1.87}, "Pd": {"Vzz_1e21_V_per_m2": -4.59, "asymmetry": 0.76, "isotope": "105Pd", "quadrupole_coupling_size_MHz": 73.2, "highest_NQR_line_MHz": 20.2}, "Sn1": {"Vzz_1e21_V_per_m2": -4.39, "asymmetry": 0.92}, "Sn2": {"Vzz_1e21_V_per_m2": 11.9, "asymmetry": 0.16}}}, "structure": {"cell": {"a": 4.246, "b": 9.844, "c": 16.251}, "sites": [["Mg", "4c", 0, 0.1759, 0.25], ["Mg", "8f", 0, 0.4443, 0.1271], ["Pd", "8f", 0, 0.2689, 0.6164], ["Sn", "4c", 0, 0.8874, 0.25], ["Sn", "8f", 0, 0.1376, 0.035]], "relaxed_in": "r²SCAN", "starting_structure": "a calculated one from the Alexandria database"}, "ground_state": {"method": "r²SCAN", "program": "our DFT code", "energy_above_hull_meV_per_atom": 86, "magnetic_order": "none"}, "notes_on_the_results": {"notes": ["At Pd, Sn1 and Sn2, a coarser mesh of k-points may change the gradient by up to a quarter, or by 0.04 × 10²¹ V/m² where it is small.", "Where the asymmetry is near 1, Vzz's sign and axis say little."]}, "run_times": {"this_property": ["Our DFT code, r²SCAN single point with electric field gradients, 2 runs (16 atoms): 10 s (324 k-points) and 25 s (576 k-points) on 16 vCPUs."]}}